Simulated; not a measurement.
{"formula": "CsVO3", "space_group": "Pbcm", "property": "relaxed structure and ground state", "method": {"name": "RPBE", "program": "dft", "in_general": "The crystal is relaxed with density functional theory in a plane-wave PAW code, using RPBE, a GGA functional, with spin. DFT starts from a learned potential's guess (PET-MAD or PET-OMat) where that lies near the starting structure, and from the starting structure too where the guess goes far. A few collinear magnetic orders are tried wherever a moment survives, and the relaxation keeps the starting symmetry unless such an order lowers it. All this is at 0 K, for perfectly ordered crystals, without zero-point energy, spin–orbit coupling, a Hubbard U or long-range dispersion forces."}, "values": {"volume_Å3_per_atom": 27.0, "density_g_per_cm3": 2.85, "formation_energy_eV_per_atom": -2.316, "band_gap_eV": 3.07, "least_direct_gap_eV": 3.1, "magnetic_order": "none"}, "structure": {"cell": {"a": 6.26, "b": 14.942, "c": 5.772}, "sites": [["Cs", "4d", 0.1957, 0.118, 0.25], ["V", "4d", 0.2785, 0.8151, 0.25], ["O", "4c", 0.809, 0.25, 0], ["O", "4d", 0.1532, 0.9131, 0.25], ["O", "4d", 0.4591, 0.3296, 0.25]], "relaxed_in": "RPBE", "starting_structure": "a measured one from the Crystallography Open Database", "before_relaxation": {"space_group": "Pbcm", "cell": {"a": 5.393, "b": 12.249, "c": 5.786}, "sites": [["Cs", "4d", 0.0817, 0.099, 0.25], ["V", "4d", 0.4511, 0.8277, 0.25], ["O", "4c", 0.4545, 0.25, 0], ["O", "4d", 0.1512, 0.8459, 0.25], ["O", "4d", 0.4099, 0.4467, 0.25]]}}, "measured": ["The calculation began from the structure of COD 1527493 (Hawthorne and Calvo, Journal of Solid State Chemistry 22, 157, 1977)."], "notes_on_the_results": {"notes": ["Relaxed CsVO₃: space group Pbcm, 20 atoms in the primitive cell, 27.00 Å³ per atom, 2.85 g/cm³", "Neighbours: Cs has 8 O at 3.07 to 3.65 Å. V has 4 O (2 at 1.66 and 2 at 1.82 Å) [VO₄ tetrahedron, uneven bonds, angles 105 to 112°]. O1 has 2 V at 1.82 Å (145° apart) and 2 Cs at 3.44 Å. O2 has 1 V at 1.66 Å and 3 Cs (1 at 3.07 and 2 at 3.65 Å). O3 has 1 V at 1.66 Å and 3 Cs (2 at 3.42 and 1 at 3.57 Å). The shortest V–V distance is 3.48 Å.", "DFT ends in this structure from a learned potential's guess, which lay near the starting structure.", "Formation energy: −2.316 eV per atom, from bcc Cs (space group Im-3m), bcc V (space group Im-3m) and O₂ molecules.", "Magnetism: no moments survive from a start with parallel spins.", "Band gap (RPBE): 3.07 eV, indirect, from the zone-boundary point k = (0.5, 0, 0.5) to the zone-boundary point k = (0.5, 0, 0). The least direct gap is 3.10 eV, at the zone-boundary point k = (0.5, 0, 0). Here k is in the reciprocal axes of the conventional cell."]}, "run_times": {"this_calculation": ["RPBE single point, 2 runs (20 atoms): 17 s (24 k-points, spin-polarised) and 17 s (80 k-points) on 4 vCPUs (AMD EPYC).", "RPBE relaxation, 2 runs (20 atoms): 10 s (18 k-points, 2 steps) and 61 s (24 k-points, 16 steps) on 4 vCPUs (AMD EPYC).", "RPBE single point with band energies (20 atoms, 18 k-points, bands at 49 k-points): 9 s on 16 vCPUs (Intel Xeon).", "RPBE single point with band energies (20 atoms, 18 k-points, bands at 26 k-points): 31 s on 4 vCPUs (AMD EPYC).", "Together these used 11 vCPU-minutes."]}}